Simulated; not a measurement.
{"formula": "K3SbS4", "space_group": "Cmc2_1", "property": "relaxed structure and formation energy", "method": {"name": "r²SCAN+rVV10", "program": "dft", "known_error": "On compounds with a large volume per atom in our tests, it missed measured formation enthalpies by 0.06 eV per atom and volumes by 1.7% on average. Its competing phases and elements may have used one too. Put on one zero, their energies agreed within 0.13 meV per atom in nine of ten, but about one magnetic run in fifty ended in another state."}, "notes": ["A learned potential took the relaxation's first steps, and DFT finished it. No distortion of lower symmetry was looked for, except any that an order of spins or orbitals brings, so the crystal may be unstable against one.", "The values with spin–orbit coupling rest on a further run, with no atom moved. All the others leave it out.", "The hull is built from a list of measured and predicted phases of these elements, in the same method. Most of those were relaxed by a learned potential and then loosely by DFT, which in a few left the potential's cell as it was.", "A label such as K1 counts that element's sites, in the structure's order.", "The formation energy is relative to bcc K, rhombohedral Sb and orthorhombic S₈.", "The gap in r²SCAN+rVV10 is typically 20 to 30% too narrow, by our tests."], "structure": {"cell": {"a": 10.585, "b": 11.229, "c": 7.64}, "sites": [["K", "4a", 0, 0.2026, 0], ["K", "8b", 0.2235, 0.4698, 0.0091], ["Sb", "4a", 0, 0.2552, 0.5009], ["S", "4a", 0, 0.07, 0.356], ["S", "4a", 0, 0.4106, 0.294], ["S", "8b", 0.1808, 0.2707, 0.6776]], "relaxed_in": "r²SCAN+rVV10", "before_relaxation": {"source": "a measured one from the Crystallography Open Database", "space_group": "Cmc2_1", "cell": {"a": 10.712, "b": 11.289, "c": 7.705}, "sites": [["K", "4a", 0, 0.2007, 0], ["K", "8b", 0.2232, 0.4699, 0.0078], ["Sb", "4a", 0, 0.2547, 0.4996], ["S", "4a", 0, 0.071, 0.3553], ["S", "4a", 0, 0.4091, 0.2957], ["S", "8b", 0.1778, 0.2692, 0.6748]]}}, "values": {"formation_energy_eV_per_atom": -1.079, "energy_above_hull_meV_per_atom": 0, "cohesive_energy_eV_per_atom": 3.31, "band_gap_eV": 2.67, "gap_is_direct": true, "least_direct_gap_eV": 2.67, "density_g_per_cm3": 2.69, "volume_Å3_per_atom": 28.38, "magnetic_order": "none", "formation_energy_with_spin_orbit_eV_per_atom": -1.076, "band_gap_with_spin_orbit_eV": 2.66, "least_direct_gap_with_spin_orbit_eV": 2.66, "dimensions_of_bonding": 3, "is_polar": true, "nearest_neighbours_Å": {"Sb–S": 2.35, "K–S": 3.1}, "neighbours": {"K1": "7 S (5 at 3.10 to 3.25 and 2 at 3.65 Å)", "K2": "6 S at 3.16 to 3.41 Å", "Sb": "4 S (3 at 2.35 and 1 at 2.36 Å) [SbS₄ tetrahedron]", "S1": "1 Sb at 2.36 Å and 4 K (1 at 3.10, 2 at 3.18 and 1 at 3.25 Å)", "S2": "1 Sb at 2.35 Å and 5 K (2 at 3.18, 1 at 3.24 and 2 at 3.28 Å)", "S3": "1 Sb at 2.35 Å and 5 K at 3.16 to 3.65 Å"}, "shortest_distances_of_other_pairs_Å": {"K–K": 3.82, "K–Sb": 3.86}, "lowest_mixture_of_other_formulas": [{"formula": "K3SbS3", "space_group": "P2_13", "share_of_atoms": 0.656, "formation_energy_eV_per_atom": -1.173, "structure_is_from": "the Materials Project"}, {"formula": "K2S5", "space_group": "P2_12_12_1", "share_of_atoms": 0.219, "formation_energy_eV_per_atom": -0.723, "structure_is_from": "the Materials Project"}, {"formula": "KSbS2", "space_group": "C2/c", "share_of_atoms": 0.125, "formation_energy_eV_per_atom": -0.869, "structure_is_from": "the Materials Project"}], "energy_above_that_mixture_meV_per_atom": -42}, "measured": ["Measured at an unlisted temperature: a = 10.712 Å, b = 11.289 Å and c = 7.705 Å (Bensch and Dürichen, Zeitschrift für Kristallographie - New Crystal Structures 212, 95, 1997; COD 8103946). The relaxed volume is 2.5% smaller. In the measured cell, the relaxed fractional coordinates put every atom within 0.04 Å of its measured place.", "The measured highest Raman-active phonon that isn't an LO mode is about 390 cm⁻¹, by Raman scattering, on a milled, partly amorphous powder (Nakao et al., Electrochemistry, 2025).", "Measured: volume 29.12 Å³/atom (diffraction)."], "notes_on_the_results": {"notes": ["Another structure of this formula, one built by analogy with a form of K₃SbSe₄, in space group R3c, is level with the crystal, and has nearly the same volume.", "No moments survive from a start with parallel spins.", "The band gap is direct, at Γ."]}, "run_times": {"relaxation_and_ground_state": ["r²SCAN+rVV10 single point, 3 runs (16 atoms): from 10 s (3×3×3 k-mesh) to 79 s (3×3×3 k-mesh, spin-polarised) on 4 vCPUs, summing to 1.9 min.", "r²SCAN+rVV10 relaxation (16 atoms, 3×3×3 k-mesh, 5 steps): 39 s on 4 vCPUs (Intel Xeon Platinum 8259CL).", "r²SCAN+rVV10 single point with band energies, 2 runs (16 atoms, 3×3×3 k-mesh): 12 s (bands at 4 k-points) and 50 s (bands at 33 k-points) on 4 vCPUs.", "r²SCAN+rVV10+SOC single point with band energies (16 atoms, 3×3×3 k-mesh, bands at 10 k-points): 41 s on 16 vCPUs (Intel Xeon).", "Together these used 25 vCPU-minutes."]}}